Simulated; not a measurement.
{"title": "HF breaking the Si–Si chain bond of (*Si)(*SiH)₂Si(OCH₃), on Si(110), with one H on each top Si atom", "sort": "cleavage of a chain bond", "process": "chemical etching, by neutral molecules or atoms in a vacuum, with no ions, light or solvent", "equation": "(*Si)(*SiH)₂Si(OCH₃) + HF(g) → (*Si)(*SiH)SiF(OCH₃) + *SiH₂", "notation": "A star marks an atom that is bound to the rest of the solid, a dot a dangling bond, and (g) one molecule or atom in the gas.", "surface": "Si(110), with one H on each top Si atom. On the reacting Si atom, OCH₃ took the place of H.", "molecules": ["HF, hydrogen fluoride"], "series": [{"series": "A molecule breaks one of a surface atom's bonds (the proton's relay: none; the surface: Si(110), with one H on each top Si atom; the site: 1; the bond: to *SiH (a chain bond); the atom's end groups: (OCH₃); the atom's bonds to the solid: 3)", "what_changes": "the etchant", "here": "HF"}, {"series": "A molecule breaks one of a surface atom's bonds (the etchant: HF; the proton's relay: none; the surface: Si(110), with one H on each top Si atom; the site: 1; the bond: to *SiH (a chain bond); the atom's bonds to the solid: 3)", "what_changes": "the atom's end groups", "here": "(OCH₃)"}, {"series": "A molecule breaks one of a surface atom's bonds (the etchant: HF; the proton's relay: none; the atom's end groups: (OCH₃); the atom's bonds to the solid: 3; the kind of bond: one to the solid)", "what_changes": "the surface and its site", "here": "Si(110), with one H on each top Si atom; site 1; (*Si)(*SiH)₂Si(OCH₃); bond to *SiH (a chain bond)"}], "method": {"slab": "The slab was cut from the bulk crystal, with 5 atomic layers and an H-capped back. The lowest layer and its H are held. For this record DFT relaxed all but the 24 held atoms of the slab's 88 (Si₆₀CH₂₆O), in a periodic cell of 11.53 by 10.87 Å at 90° (1.25 nm²) that is 25 Å high. The cell's sides and the held atoms' places were set beforehand, with our DFT code, another plane-wave PAW code.", "dft": "Plane-wave PAW DFT in VASP 6.6.1, with a cutoff of 500 eV, a 2×2 mesh of k-points shifted from Γ by 0.5 and 0.5 of a step, Gaussian smearing of 0.01 eV and a dipole correction. Each gas is one molecule in a box, at the same cutoff. The PAW datasets are VASP's C_GW_new, F_GW_new, H_GW, O_GW_new and Si, whose projectors are applied in real space on slabs. Structures were converged on r²SCAN+rVV10's own forces, to 0.03 eV/Å unless a doubt says otherwise, by our optimiser, in which a learned potential only chooses the next point. A few later relaxations took BFGS steps instead. Each energy is then a single point from a fresh start, with its total moment held at a whole number. Where a closed shell on a slab had orbitals that polarise easily, or a narrow gap, a start with opposed moments was tried too, and a triplet if that won, if the gap was narrow or, in r²SCAN+rVV10, if one atom had filled and empty levels close together. A molecule with a small gap was tried at other total moments. Other methods began from r²SCAN+rVV10's moments, and on a slab kept an open shell's total. The lowest state is given, and that search can miss a lower one. The values in HSE06-D3(BJ), rev-vdW-DF2 and RPBE are such single points on r²SCAN+rVV10's structures, and not those methods' own minima or saddles. RPBE has no dispersion term, so can put a state that dispersion binds, as it does a large adsorbed molecule, far too high. Short launches in RPBE start each run, seed its spins, and print the charges of r²SCAN+rVV10's orbitals, which they then hold still. Their energies and forces, of which VASP can warn, aren't used. HSE06's exact exchange is on VASP's coarser grid (PRECFOCK = Fast), which by an estimate puts about 1% of such cases off by 0.02 to 0.05 eV, or over 10% of a small value.", "search": "Paths were searched with the potential PET-MAD (PET-MAD-S 1.6, learned from r²SCAN without spin), with D3(BJ) added. From 2 choices of reacting atoms it relaxed 98 poses with the bonds half made, tried to climb from 4 of them to saddles, and drove the bonds from 10 other starts, and found 3 paths, repeats included. 2 of the lowest paths were then tried in DFT. The record gives one that runs downhill from the gas if there is one, and otherwise the lowest, preferring those without side reactions. Each saddle has a negative curvature in DFT, and was followed down on both sides. A lower path, or another reaction altogether, may exist. Any barrier between the gas and the path's start wasn't searched for in DFT. Beside those counts, a second search from 25 new starts, with another learned potential, offered DFT one further path. The path that is given came from it. The lowest product was also sought by a second search, from new starts. DFT also relaxed 2 adsorbed forms that were built with the acid's H aimed at the site's own O. That gave the adsorbed complex.", "clusters": "A value “on a cluster” is the slab's in HSE06-D3(BJ), plus the named method's less HSE06-D3(BJ)'s on H15FOSi6, which is cut from each structure around the reacting atoms, with H on its 11 cut bonds. A gas is its own cluster. Those runs are PySCF's, all-electron and scalar-relativistic (X2C), with density fitting and no counterpoise correction. The functionals are in x2c-TZVPPall with added diffuse functions, and the VV10 and rVV10 terms are evaluated on densities that were converged without them. CCSD(T) is on restricted Hartree–Fock orbitals in x2c-TZVPPall, with a frozen core, and without the empty natural orbitals that MP2 and HSE06 hardly fill. MP2 adds those orbitals and the step to x2c-QZVPPall with diffuse functions, without extrapolating. Whatever the cluster leaves out, such as most of a molecule's binding by dispersion, stays the hybrid's. As a test of the cut, the change from r²SCAN+rVV10 to HSE06-D3(BJ) in the barrier differs by 0.04 eV between cluster and slab, or 2% of that value. In six steps of deposition, ωB97M-V's values on a cluster lay a mean 0.07 eV (6%) from its values on the whole slab in our DFT code, mostly binding more, and 0.19 eV (25%) for one adsorption.", "zero_point_terms": "They are harmonic, from the vibrations of 12 atoms at and around the reacting bonds, with all the others held. DFT's are from central differences of 0.03 Å, which soften the turning of an X–H, so that a free H₂'s or HF's reads up to about 200i cm⁻¹. "}, "known_errors": ["Where 17 saddles from the same search were set against experiments, mostly for small molecules on silicon and metals, r²SCAN+rVV10's energy from the gas was off by 0.38 eV on average (70% of their mean size), and too low in 16. Against seven measured activation energies of eliminations from silanes, halodisilanes and germanes in the gas, r²SCAN+rVV10 with zero-point terms was off by 0.18 eV on average (8%), and missed our mark on the changes between like reactions (0.28 eV off, or about 100% of their mean size). On those molecules ωB97M-V (7%) and CCSD(T) (5%) met our marks. The highest step of one atom's removal didn't predict the measured activation energies of eight whole etches of Si and SiO₂, and missed our mark. Three of those, all by halogens or their atoms, had a stage for which no path to a stable product was found, and the other five were off by 0.8 eV on average (about 80%). These checks, and any counts of repeated searches, are from calculations in our DFT code, another code. The quickest 26 of 28 steps that were searched afresh in both codes had the same sort of outcome, though in one a search found only a part of the path. Their r²SCAN+rVV10 barriers and other energies differed by a mean 0.018 eV (under 2%), and by at most 0.05 eV but for two reaction energies (0.13 and 0.28 eV), whose searches probably found different products. The other 2 weren't compared.", "In a random 44 steps with a whole barrier, a harder search from another seed moved that by a mean 0.04 eV (3%), and lowered no highest saddle by over 0.05 eV, but in two it found only a barrier 0.3 or 0.5 eV (5 or 48%) higher. Of eight with a partial or stray path, it lowered one by 1.05 eV (75% of those barriers' mean). Of 11 with no barrier, it gave a saddle in one. ", "Energies are electronic ones, extrapolated to no smearing, with no zero-point, thermal or entropy terms and no spin–orbit coupling. They hold for this slab and coverage, and the slab's size wasn't varied for this case."], "reacting_bonds": {"mechanism_searched": "The reacting Si atom gains F, and the Si atom from which it parts gains H.", "site_and_mechanism": "directly", "bonds_to_form": ["Si49–F89", "Si58–H90"], "bonds_to_break": ["F89–H90", "Si49–Si58"]}, "outcome": "One saddle was found on the path.", "values": [{"quantity": "barrier", "definition": "The energy of the saddle less that of the adsorbed complex. The path itself starts 0.18 eV above the latter, and no barrier between those two was calculated.", "eV": {"r²SCAN+rVV10": 1.8, "CCSD(T) on a cluster": 2.15, "HSE06-D3(BJ)": 1.99, "rev-vdW-DF2": 1.7, "RPBE": 1.86, "ωB97M-V on a cluster": 1.98}, "agreement": "The slab's 3 methods with dispersion span 0.29 eV, or 16% of r²SCAN+rVV10's value.", "zero_point_term_to_add_eV": {"r²SCAN+rVV10": -0.15}}, {"quantity": "saddle's energy from the gas", "definition": "The energy of the saddle less that of the reactants apart. It's negative where the saddle lies below the gas's level.", "eV": {"r²SCAN+rVV10": 1.42, "CCSD(T) on a cluster": 1.87, "HSE06-D3(BJ)": 1.68, "rev-vdW-DF2": 1.38, "RPBE": 1.81, "ωB97M-V on a cluster": 1.69}, "agreement": "The slab's 3 methods with dispersion agree on the sign, and span 0.30 eV, or 21% of r²SCAN+rVV10's value. RPBE, without dispersion, has the same sign as r²SCAN+rVV10.", "zero_point_term_to_add_eV": {"r²SCAN+rVV10": -0.07}}, {"quantity": "reverse barrier", "definition": "The energy of the saddle less that of the path's end.", "eV": {"r²SCAN+rVV10": 1.71, "CCSD(T) on a cluster": 2.08, "HSE06-D3(BJ)": 1.78, "rev-vdW-DF2": 1.53, "RPBE": 1.37, "ωB97M-V on a cluster": 2.01}, "agreement": "The slab's 3 methods with dispersion span 0.25 eV, or 15% of r²SCAN+rVV10's value.", "zero_point_term_to_add_eV": {"r²SCAN+rVV10": -0.11}}, {"quantity": "adsorption energy", "definition": "The energy of the adsorbed complex less that of the reactants apart. It's negative where the gas binds, before it reacts. Only places near the reacting sites were searched.", "eV": {"r²SCAN+rVV10": -0.38, "CCSD(T) on a cluster": -0.28, "HSE06-D3(BJ)": -0.32, "rev-vdW-DF2": -0.32, "RPBE": -0.04, "ωB97M-V on a cluster": -0.29}, "agreement": "The slab's 3 methods with dispersion agree on the sign, and span 0.06 eV, or 16% of r²SCAN+rVV10's value. RPBE, without dispersion, has the same sign as r²SCAN+rVV10.", "zero_point_term_to_add_eV": {"r²SCAN+rVV10": 0.08}}, {"quantity": "reaction energy", "definition": "The energy of the path's end less that of the reactants apart. It's negative where the step releases energy. The product is the minimum in which this path ends, and may not be the lowest.", "eV": {"r²SCAN+rVV10": -0.29, "CCSD(T) on a cluster": -0.21, "HSE06-D3(BJ)": -0.11, "rev-vdW-DF2": -0.15, "RPBE": 0.44, "ωB97M-V on a cluster": -0.32}, "agreement": "The slab's 3 methods with dispersion agree on the sign, and span 0.18 eV, or 62% of r²SCAN+rVV10's value. RPBE, without dispersion, has the opposite sign to r²SCAN+rVV10.", "zero_point_term_to_add_eV": {"r²SCAN+rVV10": 0.04}}, {"quantity": "reaction energy to the lowest product found", "definition": "The same equation's energy, to the lowest product found, which was built from another form of it by exchanging the places of unlike groups on one or two atoms, and relaxed by DFT. No path to that product was calculated. This case's series take this value. Its route or site: directly. In it Si49 is bonded to F89, O84, H81, Si56 and Si46; Si58 is bonded to H90, H81, Si40 and Si51; F89 is bonded to Si49; H90 is bonded to Si58.", "eV": {"r²SCAN+rVV10": -0.42, "HSE06-D3(BJ)": -0.24, "rev-vdW-DF2": -0.28, "RPBE": 0.26}, "agreement": "The slab's 3 methods with dispersion agree on the sign, and span 0.18 eV, or 43% of r²SCAN+rVV10's value. RPBE, without dispersion, has the opposite sign to r²SCAN+rVV10."}], "rate_constants": {"about": "log₁₀ of rates in s⁻¹ over one saddle at one site, by harmonic transition-state theory. Each takes its method's energies, and r²SCAN+rVV10's quantum vibrations of the atoms that the zero-point terms cover, with those under 50 cm⁻¹ raised to that. The spread is that of the methods with dispersion. It isn't the whole error, since tunnelling, other paths, anharmonic motion and the other atoms' entropy are left out. None is given where a barrier is too low for the theory, or from a molecule that the method binds by under 3kT. They haven't been checked against measurements, and aren't rates of growth or etching.", "tables": [{"of": "From the gas over the saddle. It's for a free site and an ideal gas at 1 Torr, and holds while adsorbed molecules mostly desorb again. None is given where they would mostly fill the site.", "rates": [{"celsius": 25, "log10_per_second": {"r²SCAN+rVV10": -19.9, "CCSD(T) on a cluster": -27.5, "HSE06-D3(BJ)": -24.2, "rev-vdW-DF2": -19.1, "RPBE": -26.6, "ωB97M-V on a cluster": -24.6}, "spread_in_decades": 8.4}, {"celsius": 250, "log10_per_second": {"r²SCAN+rVV10": -10.2, "CCSD(T) on a cluster": -14.5, "HSE06-D3(BJ)": -12.7, "rev-vdW-DF2": -9.8, "RPBE": -14.0, "ωB97M-V on a cluster": -12.8}, "spread_in_decades": 4.7}, {"celsius": 600, "log10_per_second": {"r²SCAN+rVV10": -4.9, "CCSD(T) on a cluster": -7.5, "HSE06-D3(BJ)": -6.4, "rev-vdW-DF2": -4.6, "RPBE": -7.2, "ωB97M-V on a cluster": -6.5}, "spread_in_decades": 2.9}]}, {"of": "From the adsorbed complex over the saddle. The molecule can desorb instead, so this doesn't rank gases by how readily they react.", "rates": [{"celsius": 25, "log10_per_second": {"r²SCAN+rVV10": -15.7, "CCSD(T) on a cluster": -21.5, "HSE06-D3(BJ)": -18.9, "rev-vdW-DF2": -14.0, "RPBE": null, "ωB97M-V on a cluster": -18.7}, "spread_in_decades": 7.5}, {"celsius": 250, "log10_per_second": {"r²SCAN+rVV10": -3.6, "CCSD(T) on a cluster": -6.9, "HSE06-D3(BJ)": -5.4, "rev-vdW-DF2": -2.6, "RPBE": null, "ωB97M-V on a cluster": -5.3}, "spread_in_decades": 4.3}, {"celsius": 600, "log10_per_second": {"r²SCAN+rVV10": 2.9, "CCSD(T) on a cluster": null, "HSE06-D3(BJ)": 1.8, "rev-vdW-DF2": 3.5, "RPBE": null, "ωB97M-V on a cluster": null}}]}, {"of": "Backwards from the path's end over the saddle.", "rates": [{"celsius": 25, "log10_per_second": {"r²SCAN+rVV10": -14.4, "CCSD(T) on a cluster": -20.6, "HSE06-D3(BJ)": -15.6, "rev-vdW-DF2": -11.4, "RPBE": -8.8, "ωB97M-V on a cluster": -19.6}, "spread_in_decades": 9.2}, {"celsius": 250, "log10_per_second": {"r²SCAN+rVV10": -2.6, "CCSD(T) on a cluster": -6.1, "HSE06-D3(BJ)": -3.3, "rev-vdW-DF2": -0.8, "RPBE": 0.6, "ωB97M-V on a cluster": -5.5}, "spread_in_decades": 5.3}, {"celsius": 600, "log10_per_second": {"r²SCAN+rVV10": 3.8, "CCSD(T) on a cluster": 1.6, "HSE06-D3(BJ)": 3.3, "rev-vdW-DF2": 4.8, "RPBE": 5.7, "ωB97M-V on a cluster": 2.0}, "spread_in_decades": 3.2}]}]}, "states": {"about": "All of these are r²SCAN+rVV10's, unless a key names another method. An atom's number is its place in the cell, and a bonded neighbour is any atom within about 1.3 times the sum of the covalent radii, which at a saddle can be a mere contact. Energies count from the surface before the step, with any arriving gas far away. An imaginary wavenumber is from DFT's curvature along a direction that the optimiser's model gave, so its size is roughly a lower limit. Stiff vibrations are the harmonic ones above 1300 cm⁻¹, of the atoms around the reacting bonds alone. A slab's gap and edges are those of the whole thin slab at its k-points, surface states and underside included, so they aren't the material's own. Those points omit Γ, so they can overstate even the slab's gap, and serve only to compare states. Where a molecule has no bound empty level, its LUMO is a state of its box. The dipole is the whole cell's, and is positive where its positive end is on top. Bader's charges are left out where their basins were doubtful, and on a slab with covalent bonds between like atoms, where their signs can mislead. Hirshfeld's are on another scale, and are usually several times smaller. ", "in_order": [{"state": "the surface before the step", "is": "a minimum", "lengths_Å": {"Si49–Si58": 2.35}, "stiff_vibrations_per_cm": [2135, 2137, 2143], "bonded_neighbours_Å": {"Si49": "O84 1.66, Si46 2.34, Si58 2.35, Si56 2.35", "Si58": "H81 1.50, Si51 2.34, Si40 2.35, Si49 2.35"}, "hirshfeld_charges_e": {"Si49": 0.16, "Si58": 0.05}, "gap_eV": {"r²SCAN+rVV10": 2.08, "HSE06-D3(BJ)": 2.52}, "band_edges_from_the_vacuum_eV": {"r²SCAN+rVV10": {"highest_filled": -5.06, "lowest_empty": -2.97}, "HSE06-D3(BJ)": {"highest_filled": -5.3, "lowest_empty": -2.78}}, "dipole_e_Å": 0.17}, {"state": "the arriving gas", "is": "a molecule of HF", "lengths_Å": {"F89–H90": 0.92}, "stiff_vibrations_per_cm": [4055], "bonded_neighbours_Å": {"F89": "H90 0.92", "H90": "F89 0.92"}, "hirshfeld_charges_e": {"F89": -0.22, "H90": 0.22}, "homo_lumo_gap_eV": {"r²SCAN+rVV10": 9.72, "HSE06-D3(BJ)": 10.73}}, {"state": "the adsorbed complex", "is": "a minimum off the path, the lowest that was found with the gas whole, which may lie at another site", "energy_eV": -0.38, "lengths_Å": {"F89–H90": 0.95, "H90–O84": 1.66, "H90–C85": 2.36}, "stiff_vibrations_per_cm": [2137, 2139, 2148, 3409], "bonded_neighbours_Å": {"O84": "C85 1.44, Si49 1.69", "C85": "H88 1.09, H87 1.09, H86 1.09, O84 1.44", "F89": "H90 0.95", "H90": "F89 0.95"}, "hirshfeld_charges_e": {"O84": -0.19, "C85": -0.02, "F89": -0.21, "H90": 0.13}, "gap_eV": {"r²SCAN+rVV10": 2.08, "HSE06-D3(BJ)": 2.52}, "dipole_e_Å": -0.04}, {"state": "the path's start", "is": "a minimum", "energy_eV": -0.2, "lengths_Å": {"Si49–F89": 3.95, "Si58–H90": 2.84, "F89–H90": 0.93, "Si49–Si58": 2.36}}, {"state": "the saddle", "is": "a saddle", "energy_eV": 1.42, "lengths_Å": {"Si49–F89": 1.99, "Si58–H90": 1.71, "F89–H90": 1.28, "Si49–Si58": 2.68}, "angles_deg": {"H90–F89–Si49": 61, "Si58–Si49–F89": 78, "F89–H90–Si58": 173, "Si49–Si58–H90": 40}, "imaginary_wavenumber_per_cm": 888, "stiff_vibrations_per_cm": [1463, 2093, 2153, 2165], "bonded_neighbours_Å": {"Si49": "O84 1.65, H90 1.77, F89 1.99, Si56 2.35, Si46 2.45, Si58 2.68", "Si58": "H81 1.51, H90 1.71, Si51 2.33, Si40 2.34, Si49 2.68", "F89": "Si49 1.99", "H90": "Si58 1.71, Si49 1.77"}, "hirshfeld_charges_e": {"Si49": 0.24, "Si58": 0.08, "F89": -0.18, "H90": 0.02}, "gap_eV": {"r²SCAN+rVV10": 2.05, "HSE06-D3(BJ)": 2.48}, "dipole_e_Å": 0.01}, {"state": "the path's end", "is": "a minimum", "energy_eV": -0.29, "lengths_Å": {"Si49–F89": 1.63, "Si58–H90": 1.5, "F89–H90": 2.29, "Si49–Si58": 3.18}, "stiff_vibrations_per_cm": [2079, 2141, 2165, 2198], "bonded_neighbours_Å": {"Si49": "F89 1.63, O84 1.65, Si56 2.36, Si46 2.38", "Si58": "H81 1.49, H90 1.50, Si40 2.29, Si51 2.33", "F89": "Si49 1.63", "H90": "Si58 1.50"}, "hirshfeld_charges_e": {"Si49": 0.29, "Si58": 0.13, "F89": -0.17, "H90": -0.09}, "gap_eV": {"r²SCAN+rVV10": 2.05, "HSE06-D3(BJ)": 2.49}, "dipole_e_Å": 0.1}]}, "structures": {"about": "Positions in Å of the reacting groups and the atoms that hold them, with the vacuum along +z. The minima and saddles are r²SCAN+rVV10's. The slab is periodic in its plane, so two bonded atoms may be printed a cell apart.", "the path's start": "Si40 7.68 6.80 12.95; Si46 5.76 2.72 12.93; Si49 5.76 4.06 14.86; Si51 9.62 4.08 14.87; Si56 3.85 5.43 14.88; Si58 7.69 5.41 14.84; H81 7.74 6.33 16.04; O84 5.77 2.93 16.07; F89 6.00 6.52 17.95; H90 6.58 6.51 17.22", "the saddle": "Si40 7.66 6.81 12.91; Si46 5.81 2.82 13.06; Si49 5.62 4.05 15.17; Si51 9.63 4.02 14.84; Si56 3.76 5.46 14.90; Si58 7.85 5.52 14.85; H81 8.19 6.52 15.92; O84 5.68 2.61 15.96; F89 5.80 4.94 16.94; H90 6.62 5.25 16.00", "the path's end": "Si40 7.79 6.94 12.82; Si46 5.71 2.66 13.07; Si49 5.35 3.69 15.19; Si51 9.58 4.12 14.84; Si56 3.80 5.46 14.94; Si58 7.82 5.63 14.70; H81 7.57 6.38 15.96; O84 4.44 2.56 15.98; F89 6.56 3.81 16.27; H90 6.54 4.97 14.30"}, "run_times": ["relaxations with the learned potential PET-MAD and D3(BJ) (88 atoms): 128 s on 8 vCPUs (AMD EPYC).", "search for the step's paths with the learned potential PET-MAD and D3(BJ) (90 atoms): 963 s on 16 vCPUs (AMD EPYC).", "starts for a second search with the learned potential PET-MAD and D3(BJ) (90 atoms): 306 s on 8 vCPUs (AMD EPYC).", "searches for saddles and their ends with a learned potential, and not DFT (90 atoms): 34 s on one shared H100.", "single points on a second search's paths with the learned potential PET-MAD and D3(BJ) (90 atoms): 43 s on 4 vCPUs (AMD EPYC).", "search for the lowest product with the learned potential PET-MAD and D3(BJ) (90 atoms): 271 s on 16 vCPUs (Intel Xeon).", "first guesses at the step's saddles with the learned potential PET-MAD and D3(BJ) (90 atoms): 204 s on 16 vCPUs (Intel Xeon).", "relaxations with a learned potential, and not DFT (90 atoms): 63 s on one shared H100.", "checks of the proposed structures with the learned potential PET-MAD and D3(BJ) (90 atoms): 23 s on 8 vCPUs (AMD EPYC).", "single points of a molecule or a capped cluster in HSE06-D3(BJ), ωB97M-V, r²SCAN+rVV10, in a triple-zeta basis, in PySCF, 5 runs (2 to 23 atoms): 10 to 217 s each on 8 vCPUs (AMD EPYC, Intel Xeon).", "CCSD(T) of a molecule or a capped cluster in a triple-zeta basis, with MP2 in a quadruple-zeta one, in PySCF, 4 runs (21 to 23 atoms): 367 to 829 s each on 16 vCPUs (AMD EPYC, Intel Xeon).", "CCSD(T) of a molecule or a capped cluster in a triple-zeta basis, with MP2 in a quadruple-zeta one, in PySCF (2 atoms): 10 s on 8 vCPUs (AMD EPYC)."]}